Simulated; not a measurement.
{"formula": "SrNH", "space_group": "Pnma", "property": "lattice thermal conductivity", "of": {"temperature_K": 300}, "method": {"name": "the phonons' Boltzmann equation with three-phonon, four-phonon and isotope scattering, and wave-like tunnelling between branches, on forces from r²SCAN", "program": "The DFT code, phono3py 4.13 and FourPhonon 1.3, with our own scripts for the force constants", "known_error": "In our tests near 300 K, some in PBEsol, crystals that were too anharmonic for this method or had imaginary modes came out at 0.3 to 4 times the measured value."}, "notes": ["The crystal is taken as perfectly ordered, and any mixing of its elements on one kind of site, as in a solid solution, would usually lower the conductivity, and greatly if their masses differ widely.", "Wavevectors q are in the reciprocal axes of the conventional cell.", "The remaining notes are on the crystal's structure and ground state.", "The gap in r²SCAN is typically 20 to 30% too narrow, by our tests."], "caution": "Some of these results are doubtful; see the notes after them.", "values": {"conductivity_W_per_m_K": null}, "structure": {"cell": {"a": 7.535, "b": 3.945, "c": 5.6}, "sites": [["Sr", "4c", 0.1472, 0.25, 0.1918], ["N", "4c", 0.1156, 0.25, 0.7371], ["H", "4c", 0.018, 0.25, 0.6084]], "relaxed_in": "r²SCAN", "starting_structure": "a calculated one from the Materials Project"}, "ground_state": {"method": "r²SCAN", "program": "dft", "energy_above_hull_meV_per_atom": 0, "magnetic_order": "none"}, "notes_on_the_results": {"notes": ["The conductivity isn't settled, since the calculation gives its phonons a mean width of 48.5% of their frequencies, counting none as over 100%, which is too wide for the method, whose limit is 8%. That width may be the method's error, since the crystal has stiff bonds, with phonons up to 3319 cm⁻¹, and where such bonds swing, as in a molecular ion, this method can overstate four-phonon scattering. Without four-phonon scattering, whose calculated rates are unsure once they are so high, the mean width would be 7.2%. The fitted force constants give no imaginary phonon.", "The solution itself came to 1.16 W/(m K), as a mean over directions. That and the figures below may be far off, and count as no values. In our tests, crystals that were too anharmonic mostly came out at 0.4 to 0.9 times their measured conductivities, but CuI at 4 times. The force constants were fitted to the forces in 118 randomly displaced supercells, with Born charges found by perturbation theory with r²SCAN.", "By direction, the solution came to 1.44 W/(m K) along a, 0.85 along b and 1.19 along c.", "The heat capacity is 2.15 MJ/(m³ K). In displacements as large as classical thermal motion's, the cubic forces are 24% of the harmonic ones. The strongest bonds set that figure, which says little of a loosely held atom. Over all the modes, most of which carry little heat, the phonons' widths are on average 48.5% of their frequencies, and would be 7.2% without four-phonon scattering. Four-phonon collisions make 72% of the scattering of those that carry the heat.", "Half of the heat is carried by phonons below 52 cm⁻¹, and nine tenths below 271, in a spectrum that reaches 3319 and whose widest gap runs from 788 to 3297. Half is carried by free paths of over 3.3 nm, in modes that hold 0.62% of the heat capacity. Half is carried by phonons that are faster than 2.8 km/s, and half by those that live longer than 0.94 ps. These medians follow whichever modes still carry the heat, so more scattering can raise them.", "By frequency, in steps of 50 cm⁻¹ from zero, the shares of the heat are 48, 24, 11, 3, 2, 3 and 5%, with 4% above 350. By branch, counted from the lowest at each wavevector, the first 6 carry 18, 26, 24, 2, 3 and 1%, and the other 30 together 27%.", "These are the 8 modes with the largest shares of the heat on this mesh of 693 wavevectors, each with its number of equivalent wavevectors, its frequency, speed and lifetime, and their joint share: branch 3 at q = (1/7, 0, 0), ×2, 34 cm⁻¹, 5.2 km/s, 12 ps, 9.3%; branch 1 at q = (1/7, 0, 0), ×2, 20 cm⁻¹, 3.1 km/s, 16 ps, 4.3%; branch 2 at q = (0, 0, 1/9), ×2, 21 cm⁻¹, 3.1 km/s, 12 ps, 3.4%; branch 3 at q = (1/7, 0, 1/9), ×4, 44 cm⁻¹, 4.9 km/s, 2.0 ps, 2.5%; branch 2 at q = (1/7, 1/11, 1/9), ×8, 36 cm⁻¹, 2.9 km/s, 3.0 ps, 2.5%; branch 2 at q = (1/7, 1/11, 0), ×4, 31 cm⁻¹, 2.9 km/s, 5.0 ps, 2.4%; branch 2 at q = (0, 1/11, 0), ×2, 26 cm⁻¹, 3.2 km/s, 5.2 ps, 2.0%; branch 3 at q = (1/7, 1/11, 0), ×4, 53 cm⁻¹, 5.0 km/s, 1.4 ps, 2.0%. The modes nearest Γ also stand for the longer waves that the mesh misses, so their shares, and those of the lowest frequencies, depend on the mesh. The four-phonon rates are sampled at random, so the lifetime and share of a mode that is scattered mostly that way can be far off.", "It would be 149% higher without four-phonon scattering, the same with one isotope of each element, and the same by relaxation times. The rise without four-phonon scattering is more than those collisions' share suggests, partly since it rests on modes with little other scattering, which are sampled coarsely. Tunnelling between modes gives 65% of it, or 0.75 W/(m K), which is left out of the shares of the heat above. Our own correction for the longest sound waves, which phono3py's mesh samples poorly, gives 5% of the conductivity. In grains of 100 nm, whose walls scatter every phonon, it is 1.12 W/(m K), or 97% as much. That includes 0.75 W/(m K) of tunnelling, which was calculated again with the walls' scattering added to the modes' widths. Of the heat in those grains, tunnelling aside, half is carried below 59 cm⁻¹ and nine tenths below 294, and the lowest three branches carry 64%. With tunnelling, the conductivity within such a grain is 1.35 W/(m K) along a, 0.83 along b and 1.17 along c. Tunnelling isn't calculated again for the mean values without four-phonon scattering and with one isotope of each element, but is held at 0.75 W/(m K).", "By the fitted force constants, the lowest optical mode at Γ is 85 cm⁻¹, with 96% of its kinetic energy on Sr; and the lowest mode of the waves that double the cell, at q = (1/2, 0, 0), is 63 cm⁻¹, with 94% of its kinetic energy on Sr. A mode can be low because its atoms are heavy, so these shares needn't show which atom is held most loosely.", "At 300 K its phonons are strongly damped. Heat then also shifts their frequencies, which is left out, and can change the value by a third or more. The widths and the four-phonon share may be too high, and the conductivity too low, since the crystal has stiff bonds, with phonons up to 3319 cm⁻¹, and where such bonds swing, as in a molecular ion, this method can overstate four-phonon scattering. Hydrogen's zero-point motion is large, and its effect on the force constants is left out. In our test, r²SCAN gave LiH 1.5 times its measured conductivity, and NaH 3 times a pressed pellet's.", "A separate calculation of its harmonic spectrum, by frozen waves, found no imaginary mode at its own wavevectors.", "The remaining notes are on the crystal's structure and ground state.", "Learned potentials relaxed some other structures of this formula and put them higher, and DFT didn't calculate them, so one may still be lower."]}, "run_times": {"this_property": ["Drawing of randomly displaced supercells: 2 s on 4 vCPUs (AMD EPYC).", "r²SCAN single point, 84 runs: from 6 s (36 atoms, 2×2×2 k-mesh) to 25 s (48 atoms, 2×2×2 k-mesh) on 4 vCPUs (AMD EPYC), summing to 20 min.", "r²SCAN single point, 38 runs (60 atoms): from 7 s (6 k-points) to 14 s (8 k-points) on 16 vCPUs (AMD EPYC), summing to 6.6 min.", "r²SCAN DFPT permittivity and Born charges with their ground state (12 atoms, 96 k-points, further k-points of its own for the field's response): 41 s on 4 vCPUs (AMD EPYC).", "phono3py and FourPhonon, phonon Boltzmann transport with three-phonon scattering and randomly sampled four-phonon processes, after a fit of force constants to given forces (12 atoms, 693 three-phonon q-points): 2.5 min on 16 vCPUs (AMD EPYC).", "Together these used 3.8 vCPU-hours."]}}